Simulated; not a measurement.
{"formula": "Cs2Hg3I8", "space_group": "Cm", "property": "band gap under pressure", "method": {"name": "r²SCAN+rVV10, from cells of slightly less and more volume with the shape and atoms relaxed, at 0 K", "program": "dft", "known_error": "In our tests of r²SCAN on nine mostly stiff crystals without moments, the gap's dE/d ln V was on average 1.0 eV from the measured one and its dE/dP 7 meV per GPa, though a soft crystal's error per GPa can be many times that."}, "notes": ["The slopes leave out spin–orbit coupling, which can change them.", "The remaining notes are on the crystal's structure and ground state.", "The gap of a halide in r²SCAN+rVV10 is typically 25 to 35% too narrow, by our tests.", "With spin–orbit coupling a gap in r²SCAN+rVV10 is usually too narrow, so it needn't be nearer the real one than the gap without."], "caution": "Some of these results are doubtful; see the notes after them.", "structure": {"cell": {"a": 7.37, "b": 21.858, "c": 7.665, "beta": 110.16}, "sites": [["Cs", "4b", 0, 0.1309, 0], ["Hg", "2a", 0.2257, 0, 0.5516], ["Hg", "4b", 0.3784, 0.1942, 0.6405], ["I", "2a", 0.3204, 0, 0.9272], ["I", "2a", 0.8759, 0, 0.2753], ["I", "4b", 0.0101, 0.3067, 1.0202], ["I", "4b", 0.4606, 0.3086, 0.4961], ["I", "4b", 0.4777, 0.0943, 0.4646]], "relaxed_in": "r²SCAN+rVV10", "starting_structure": "a calculated one from the Materials Project"}, "values": {"gap_slope_with_pressure_meV_per_GPa": -66.4, "gap_slope_with_log_volume_eV": 0.66, "least_direct_gap_slope_with_log_volume_eV": 0.66, "hydrostatic_bulk_modulus_GPa": 9.9}, "ground_state": {"method": "r²SCAN+rVV10", "program": "dft", "energy_above_hull_meV_per_atom": 0, "band_gap_eV": 2.03, "band_gap_with_spin_orbit_eV": 1.77, "magnetic_order": "none"}, "notes_on_the_results": {"notes": ["With 2% less and more volume (steps of 0.02 in ln V), and the shape and atoms relaxed, the pressure changes by +0.21 and −0.19 GPa, which is a bulk modulus of 9.9 GPa. Each 1% of volume changes a by 0.25%, b by 0.30% and c by 0.40%, and the angles too.", "The r²SCAN+rVV10 gap changes by −13 meV when squeezed and by +14 meV when stretched, so dE/d ln V is 0.66 eV and dE/dP is −66.4 meV per GPa.", "The gap stays direct, so the least direct gap has nearly the same slope.", "A slope of under 1 eV in the volume is within the method's error, so even its sign is unsure."]}, "run_times": {"this_property": ["r²SCAN+rVV10 relaxation in a fixed cell, 7 runs (13 atoms, 75 k-points): from 47 s (4 steps) to 74 s (6 steps) on 16 vCPUs (AMD EPYC), summing to 6.2 min.", "r²SCAN+rVV10 single point with band energies, 3 runs (13 atoms, 20 k-points, bands at 27 k-points): 15 s each on 16 vCPUs (AMD EPYC), summing to 45 s.", "Together these used 1.9 vCPU-hours."]}}